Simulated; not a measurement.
{"formula": "BaSbF7", "space_group": "P2_1/c", "property": "refractive index and optical absorption", "method": {"name": "r²SCAN by independent particles, moved to HSE06's gap, without excitons, local fields, phonons or spin–orbit coupling", "program": "dft", "known_error": "In our tests on 54 crystals with direct gaps over 1.2 eV, it missed the refractive index measured below the gap by 3% on average, while Abbe numbers were about a quarter too high, and absorption near the edge was often only half the measured."}, "notes": ["If p, d or f levels of Sb form a band edge, spin–orbit coupling mixes them, which can brighten a weak or forbidden transition, though not one that parity forbids, and can shrink the spread between polarisations.", "The onsets rest on HSE06's gap, which is too narrow in such halides, and leave out excitons, which lower a real edge and so take back part of that error. In our tests on five, that gap lay from 1.5 eV under the measured edge of absorption to 0.3 above it.", "The remaining notes are on the crystal's structure and ground state.", "The gap of a halide in r²SCAN is typically 25 to 35% too narrow, by our tests."], "caution": "The crystal's structure or ground state is in some doubt; see the notes after the results.", "structure": {"cell": {"a": 5.561, "b": 9.806, "c": 10.189, "beta": 91.53}, "sites": [["Ba", "4e", 0.1882, 0.1749, 0.0098], ["Sb", "4e", 0.3307, 0.6089, 0.1838], ["F", "4e", 0.0416, 0.6909, 0.2398], ["F", "4e", 0.1161, 0.5444, 0.6128], ["F", "4e", 0.1666, 0.0508, 0.6312], ["F", "4e", 0.2712, 0.6956, 0.0187], ["F", "4e", 0.3884, 0.5406, 0.3571], ["F", "4e", 0.378, 0.0427, 0.3804], ["F", "4e", 0.516, 0.7367, 0.7395]], "relaxed_in": "r²SCAN", "starting_structure": "a calculated one from the Materials Project"}, "values": {"refractive_index_at_long_wavelengths": 1.49, "electronic_permittivity": 2.21, "refractive_index_at_589_nm": 1.5, "refractive_index_at_589_nm_by_polarisation": {"at 26° from c": 1.49, "at 28° from a": 1.5, "along b": 1.5}, "birefringence_at_long_wavelengths": 0.017, "birefringence_at_589_nm": 0.018, "abbe_number": 80, "onset_of_direct_absorption_at_1_per_μm_eV": 5.55, "onset_above_band_gap_eV": 0.38, "onset_of_direct_absorption_at_10_per_μm_eV": 8.37, "direct_absorption_at_589_nm_per_μm": 0, "efficiency_of_an_ideal_solar_cell_0.5_μm_thick_by_direct_absorption_percent": 0.0}, "ground_state": {"method": "r²SCAN", "program": "dft", "energy_above_hull_meV_per_atom": 67, "magnetic_order": "none"}, "notes_on_the_results": {"notes": ["Every transition is moved up by 1.35 eV, which makes the least direct gap 5.17 eV, as in HSE06. That is also its band gap.", "The transition across r²SCAN's least direct gap, at Γ, is weak: its Kane energy 2|p|²/m is 0.09 eV, as a mean over polarisations. That is summed over the 2 transitions within about 0.03 eV of the lowest. The first transition at that point whose mean Kane energy is 1 eV or more lies 2.84 eV higher.", "Direct absorption that is under 1 per μm, but can still matter in a thick piece, begins at the least direct gap of 5.17 eV.", "Some polarisation reaches 1 per μm at 5.48 eV, and at 5.63 eV all of them do, a spread of 0.15 eV. The first polarisation lies along b and the last along c, 90° apart.", "Up to 12 eV, the mean ε₂, smoothed by 0.1 eV, has peaks of 0.17 at 6.3 eV, 1.2 at 9.4 eV and 3.8 at 11.7 eV.", "The remaining notes are on the crystal's structure and ground state.", "The crystal lies 67 meV per atom above another structure of this formula, one built by analogy with a form of PbSbF₇, in space group P-1."]}, "run_times": {"this_property": ["HSE06 single point with band energies (36 atoms, 12 k-points, bands at 6 k-points): 33 s on 16 vCPUs (Intel Xeon 6975P-C).", "r²SCAN single point with independent-particle optics (36 atoms, 45 k-points, 283 bands, k·p interpolation between the k-points): 90 s on 16 vCPUs (Intel Xeon).", "r²SCAN single point with independent-particle optics (36 atoms, 45 k-points, 1 k-point for the optics, 85 empty bands): 43 s on 16 vCPUs (Intel Xeon).", "Together these used 44 vCPU-minutes."]}}